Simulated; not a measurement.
{"subject": "Diffusion of one Au adatom on monolayer MoS₂ under 3% of biaxial tension", "series": ["Adatoms on monolayer MoS₂ under 3% of biaxial tension, in which the adatom changes", "Au adatoms on monolayer MoS₂, under strain, in which the biaxial strain changes"], "substrate": "The cell has Mo₁₆S₃₂ and one adatom, in 13.07 × 13.07 Å at 60°, and is 18.6 Å high. The sheet is free-standing, with no atom held, and its unstrained r²SCAN+rVV10 lattice constant is 3.172 Å. The clean slab was relaxed in each semilocal method, also from one random shake, which found nothing lower by over 0.02 eV.", "method": {"r²SCAN+rVV10": "Plane-wave PAW in our DFT code, with a cutoff of 450 eV (the middle of a smooth one), 2 × 2 k-points centred on Γ, Gaussian smearing of 0.01 eV extrapolated to zero, and a dipole correction. Spin is collinear, with a free moment. Each site and saddle is converged to 0.03 eV/Å on DFT's own forces, and each saddle's DFT curvature along its path is negative or nearly zero, unless a doubt says otherwise. Forces had an SCF tolerance of 1e-6 eV an atom, which is looser than the default. Each energy had the default, and the program's search for lower electronic states.", "rev-vdW-DF2": "Converged in the same way at its own lattice constant (-0.1%), with a cutoff of 420 eV. Its points began at r²SCAN+rVV10's, and it had no search of its own for other sites or paths.", "PBEsol": "Converged in the same way at its own lattice constant (-1.0%), with a cutoff of 420 eV. r²SCAN+rVV10's points didn't give its barriers, so it had a search of its own, from those paths.", "HSE06+D3(BJ)": "Single points on r²SCAN+rVV10's structures, at 420 eV, with the search for lower electronic states. D3 has its published weights, under which its coefficients can jump along a path, so the barriers are HSE06's without it. Only each route's highest saddle was repeated.", "search": "The learned potential PET-MAD-S v1.6.0, corrected to this case's 13 r²SCAN+rVV10 points, proposed the structures. From 6 unlike places it found 1 site and traced 1 path between sites. Exchange with the surface's atoms isn't covered. Every energy here is DFT's, but which sites a saddle joins, and the stability of each point in other directions, rest on that corrected potential.", "left_out": "The energies have no zero-point or thermal part, and no spin–orbit coupling. The cell is neutral, and the surface has no defects but those named."}, "known_errors": ["Against 87 measured barriers on flat faces, mostly of metals, r²SCAN+rVV10's median error is 26% (0.08 eV), more often too high than too low, which misses our mark of 20%. Between cases that share an adatom or a substrate and differ by over 0.1 eV, it has the right order in 169 of 186 pairs, with a mean error of 47% of the mean difference. The measurements have errors too, and those of different laboratories sometimes differ severalfold. Only 9 of them aren't on metals (Ge(001), Si(001), TiO2(110), graphene), and there the median error is 31% (0.09 eV), or 26% in PBEsol.", "Against 26 measured adsorption energies of metal atoms, nearly all on metals, r²SCAN+rVV10's median error is 26% (0.53 eV; always guessing the measured median gives 15%), and it binds too strongly in 21. That misses our mark of 10%.", "A harder search from other starts, begun on another potential, was made for 10 random cases of this sort. It changed 1 of 8 barriers by over 0.03 eV (+0.03 eV), and 1 more had a value in only one of the searches. Rearranged structures are only met by chance, and it met one over 0.1 eV below the usual search's lowest in none of those cases. In one its lowest site was 0.4 eV (15%) higher.", "In 5 random cases on sheets, a wider cell changed barriers by a mean of 0.01 eV (2% of their mean size) and at most 0.02 eV, and adsorption energies by a mean of 0.03 eV (1% of their mean size) and at most 0.08 eV. In 1 case the larger cell gave no barrier."], "meanings": "An adsorption energy is from the clean slab and the free atom, and is negative where the atom binds. A barrier for hopping is the highest saddle on the lowest route that was found from the adatom's lowest site to a copy of it, less that site's energy. A structure counts as rearranged, and not as a site, if an atom of the slab has left its place, or if the adatom lies over 2 Å below where it would touch the slab from above (by covalent radii).", "energies_eV": {"barrier for hopping, in the easiest direction": {"r²SCAN+rVV10": 0.061, "rev-vdW-DF2": 0.041, "PBEsol": 0.04, "HSE06": 0.07}, "adsorption energy": {"r²SCAN+rVV10": -1.064, "rev-vdW-DF2": -0.931, "PBEsol": -1.058, "HSE06+D3(BJ)": -0.955}}, "agreement_between_methods": ["The barrier for hopping spans 0.030 eV among these 4 methods, or 57% of their mean size.", "The adsorption energy spans 0.133 eV among these 4 methods, or 13% of their mean size.", "They agree on the sign of each energy that more than one of them gives."], "second_code": "r²SCAN+rVV10 single points in VASP, on our DFT code's structures in that functional, at 600 eV and with its own PAW datasets, put the barrier for hopping in the easiest direction at 0.057 eV. That is -0.004 eV (-7%) from our DFT code's, and VASP's largest force on a free atom is 0.04 eV/Å.", "rates_per_second": {"about": "At 25, 100, 250 and 400 °C, for crossing one copy of that saddle from the site that its barrier counts from, by transition-state theory with no tunnelling or recrossing. The prefactors haven't been checked against measurements, and an error of 0.1 eV in a barrier changes a rate 49-fold at 25 °C and 5.6-fold at 400 °C.", "hopping, in the easiest direction": {"prefactor": "6.2e12, 7.8e12, 1.1e13, 1.4e13 (assumed to be kT/h, so these rates may be tenfold off or more)", "note": "The barrier is under 3 kT from 25 °C in r²SCAN+rVV10, rev-vdW-DF2, PBEsol and HSE06. The motion is then no longer by separate hops, and the rate is only a scale.", "r²SCAN+rVV10": "5.8e11, 1.2e12, 2.8e12, 4.9e12", "rev-vdW-DF2": "1.3e12, 2.2e12, 4.4e12, 6.9e12", "PBEsol": "1.3e12, 2.2e12, 4.5e12, 7.0e12", "HSE06": "4.1e11, 8.8e11, 2.3e12, 4.2e12", "fastest_over_slowest": "3.2, 2.5, 1.9, 1.7"}}, "routes_in_r²SCAN+rVV10": {"barrier for hopping, in the easiest direction": "Routes of this height span the whole plane. On the corrected potential one of them has 1 move, of 3.3 Å, and advances by (-1.6, -2.8) Å."}, "sites_and_saddles_in_r²SCAN+rVV10": {"lowest site": {"place": "the site above S", "nearest_neighbours_A": "1 S at 2.30", "height_over_the_clean_slab's_outermost_atom_A": 2.27, "most_displaced_atom_of_the_slab": "S, by 0.03 Å", "adatom's_Bader_charge_e": -0.05, "adatom's_Hirshfeld_moment_muB": 0.63, "cell's_moment_muB": 1.0, "highest_filled_and_lowest_empty_level_at_the_sampled_k_points_from_the_vacuum_eV": {"r²SCAN+rVV10": [-5.29, -4.8], "HSE06+D3(BJ)": [-5.19, -4.62]}, "atoms_around_the_adatom_A": "Au 0.00 0.00 0.00; S -0.01 0.02 -2.30; S 1.63 -2.81 -2.26; S -1.64 -2.81 -2.26; S 3.26 0.02 -2.26; S -3.28 0.02 -2.26; S 1.63 2.85 -2.26; S -1.64 2.85 -2.26"}, "saddle of the hop": {"energy_over_the_lowest_site_eV": 0.061, "place": "0.5 Å from a hexagon's centre", "nearest_neighbours_A": "1 S at 2.57, 1 S at 2.58, 1 S at 3.07", "height_over_the_clean_slab's_outermost_atom_A": 1.96, "most_displaced_atom_of_the_slab": "S, by 0.02 Å", "adatom's_Bader_charge_e": 0.04, "adatom's_Hirshfeld_moment_muB": 0.52, "cell's_moment_muB": 1.0, "highest_filled_and_lowest_empty_level_at_the_sampled_k_points_from_the_vacuum_eV": {"r²SCAN+rVV10": [-5.28, -4.8], "HSE06+D3(BJ)": [-5.23, -4.48]}, "adatom's_rough_share_of_the_motion_along_the_path": 0.97, "atoms_around_the_adatom_A": "Au 0.00 0.00 0.00; S 1.20 -1.18 -1.95; S -0.42 1.63 -1.95; S -2.05 -1.18 -1.95; Mo 1.22 0.70 -3.49; S 2.85 1.65 -1.96; Mo -0.42 -2.13 -3.48; Mo -2.05 0.70 -3.48"}}, "in_the_other_searches": {"PBEsol": {"lowest site": {"place": "a hexagon's centre", "nearest_neighbours_A": "2 S at 2.62, 1 S at 2.65", "size_of_the_adatom's_moment_muB": 0.44}, "saddle of the easiest hop": {"place": "0.4 Å from the site above S", "nearest_neighbours_A": "1 S at 2.29", "size_of_the_adatom's_moment_muB": 0.57}}}, "clean_surface": {"band_edges_on_a_Γ_centred_3x3_mesh_from_the_vacuum_eV": {"r²SCAN+rVV10": [-5.96, -4.88], "HSE06+D3(BJ)": [-6.21, -4.76]}, "the_same_at_the_k_points_of_the_adatom's_runs,_which_can_miss_the_edges": {"r²SCAN+rVV10": [-5.96, -4.68], "HSE06+D3(BJ)": [-6.21, -4.53]}}, "free_atom": {"moment_muB": {"r²SCAN+rVV10": 1.0, "rev-vdW-DF2": 1.0, "PBEsol": 1.0, "HSE06+D3(BJ)": 1.0}}, "run_times": ["r²SCAN+rVV10 scan of a sheet's lattice constant in our DFT code (3 atoms): 13 s on 8 vCPUs (AMD EPYC).", "r²SCAN+rVV10 relaxation of a clean slab in our DFT code (48 atoms): 144 s on 16 vCPUs (AMD EPYC).", "search for sites and paths on the learned potential PET-MAD-S v1.6.0 (49 atoms): 48 s on 8 vCPUs (Intel Xeon).", "r²SCAN+rVV10 single points that steer the search in our DFT code, 3 runs (49 atoms): 43 to 57 s each on 16 vCPUs (AMD EPYC).", "search for sites and paths on the learned potential PET-MAD-S v1.6.0, corrected to the DFT points so far, 5 runs (49 atoms): 84 to 194 s each on 8 vCPUs (AMD EPYC, Intel Xeon).", "r²SCAN+rVV10 points that settle a minimum, and its search for lower states, in our DFT code (49 atoms): 660 s on 16 vCPUs (Intel Xeon).", "r²SCAN+rVV10 points that settle a saddle, and its search for lower states, in our DFT code (49 atoms): 149 s on 16 vCPUs (AMD EPYC).", "r²SCAN+rVV10 single point of a clean slab, with the search for lower states, in our DFT code (48 atoms): 347 s on 16 vCPUs (Intel Xeon).", "r²SCAN+rVV10 states of a free atom in our DFT code (1 atoms): 21 s on 8 vCPUs (AMD EPYC).", "r²SCAN+rVV10 single point of a clean slab, for its band edges, in our DFT code (48 atoms): 10 s on 32 vCPUs (AMD EPYC).", "r²SCAN+rVV10 single points for the adatom's vibrations in our DFT code, 2 runs (49 atoms): 318 to 355 s each on 16 vCPUs (Intel Xeon).", "rev-vdW-DF2 scan of a sheet's lattice constant in our DFT code (3 atoms): 16 s on 8 vCPUs (AMD EPYC).", "rev-vdW-DF2 relaxation of a clean slab in our DFT code, 2 runs (48 atoms): 19 to 127 s each on 16 vCPUs (AMD EPYC 9755, Intel Xeon 6975P-C).", "rev-vdW-DF2 single point of a clean slab, with the search for lower states, in our DFT code (48 atoms): 40 s on 16 vCPUs (AMD EPYC).", "rev-vdW-DF2 states of a free atom in our DFT code (1 atoms): 17 s on 8 vCPUs (AMD EPYC).", "rev-vdW-DF2 points that settle a minimum, and its search for lower states, in our DFT code (49 atoms): 130 s on 16 vCPUs (Intel Xeon).", "rev-vdW-DF2 points that settle a saddle, and its search for lower states, in our DFT code (49 atoms): 99 s on 16 vCPUs (AMD EPYC).", "PBEsol scan of a sheet's lattice constant in our DFT code (3 atoms): 12 s on 8 vCPUs (AMD EPYC).", "PBEsol relaxation of a clean slab in our DFT code, 2 runs (48 atoms): 16 to 60 s each on 16 vCPUs (AMD EPYC 9755, Intel Xeon).", "PBEsol single point of a clean slab, with the search for lower states, in our DFT code (48 atoms): 49 s on 16 vCPUs (AMD EPYC 9755).", "PBEsol states of a free atom in our DFT code (1 atoms): 10 s on 8 vCPUs (AMD EPYC).", "PBEsol points that settle a minimum, and its search for lower states, in our DFT code, 2 runs (49 atoms): 70 to 79 s each on 16 vCPUs (AMD EPYC, Intel Xeon).", "PBEsol points that settle a saddle, and its search for lower states, in our DFT code, 2 runs (49 atoms): 130 to 164 s each on 16 vCPUs (AMD EPYC).", "PBEsol single points that steer the search in our DFT code, 2 runs (49 atoms): 22 to 39 s each on 16 vCPUs (AMD EPYC, Intel Xeon).", "HSE06+D3(BJ) single point of a clean slab, with the search for lower states, in our DFT code (48 atoms): 27 s on one H100.", "HSE06+D3(BJ) states of a free atom in our DFT code (1 atoms): 19 s on 8 vCPUs (AMD EPYC).", "HSE06+D3(BJ) single point of a clean slab, for its band edges, in our DFT code (48 atoms): 8 s on one H100.", "HSE06+D3(BJ) single points, with the search for lower states, in our DFT code (49 atoms): 1,418 s on 32 vCPUs (AMD EPYC 9755)."]}